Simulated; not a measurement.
{"formula": "FeZn4", "space_group": "I4/m", "property": "Bader charges", "method": {"name": "r²SCAN, with Bader's analysis of the density", "program": "our DFT code", "known_error": "In our tests on over 100 crystals, our DFT code's and VASP's mean charges of an element differed by 0.01 e in the median, and by about 0.3 e at most, in perchlorates, where our DFT code's match a calculation with all the electrons."}, "notes": ["A Bader charge is not an oxidation state: in a salt it's usually smaller, and in an alloy it also counts how the atoms share the space.", "Our own script averages the atoms' charges, and gives any maximum of the density on a bond between two like atoms of a non-metal or metalloid to those atoms.", "Electrons between the atoms, as in an electride, count as an atom's unless the density has a maximum there.", "The remaining notes are on the crystal's structure and ground state.", "r²SCAN puts the magnetic metals Cr, Fe and Co too low in energy beside many of their compounds, so one that has been made can seem unstable, most of all where that element is among its competing phases.", "r²SCAN can give a metal moments that are too large, or that the real one lacks, and can choose the wrong order."], "values": {"mean_charges_e": {"Fe": 0.05, "Zn": -0.01}, "mean_basin_volumes_Å3": {"Fe": 13.2, "Zn": 13.4}}, "structure": {"cell": {"a": 5.952, "c": 3.782}, "sites": [["Fe", "2a", 0, 0, 0], ["Zn", "8h", 0.2059, 0.4007, 0]], "relaxed_in": "r²SCAN", "starting_structure": "a calculated one from the Alexandria database"}, "ground_state": {"method": "r²SCAN", "program": "our DFT code", "energy_above_hull_meV_per_atom": 52, "magnetic_order": "antiferromagnetic"}, "run_times": {"this_property": ["Our DFT code, r²SCAN single point with Bader charges (10 atoms, 648 k-points, spin-polarised): 44 s on 16 vCPUs (Intel Xeon)."]}}